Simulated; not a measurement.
{"formula": "MgHF", "space_group": "Pmn2_1", "property": "effective masses", "method": {"name": "r²SCAN without spin–orbit coupling or phonons, as the bare bands' conductivity masses, averaged over each edge's carriers at 300 K", "program": "The DFT code and BoltzTraP2 26.3.1", "known_error": "In our tests against HSE06 with spin–orbit coupling, r²SCAN's mean masses were 8% off for the electrons of 12 semiconductors and 13% off for the holes of nine, which were mostly too light."}, "notes": ["A carrier's mass is the harmonic mean over directions.", "The distance to the next band is the least at one k-point, among the states within 0.1 eV of the edge.", "Coordinates of k are in the reciprocal axes of the conventional cell.", "The remaining notes are on the crystal's structure and ground state.", "The gap in r²SCAN is typically 20 to 30% too narrow, by our tests."], "caution": "Some of these results are doubtful; see the notes after them.", "structure": {"cell": {"a": 3.024, "b": 4.581, "c": 4.563}, "sites": [["Mg", "2a", 0, 0.2424, 0], ["H", "2a", 0, 0.9484, 0.3067], ["F", "2a", 0, 0.5533, 0.6973]], "relaxed_in": "r²SCAN", "starting_structure": "a calculated one from the Alexandria database"}, "values": {"electron_mass_mₑ": 0.62, "electron_masses_by_direction_mₑ": {"along a": 0.5, "along b": 0.51, "along c": 1.1}, "electron_density_of_states_mass_mₑ": 1.4, "effective_density_of_conduction_states_at_300_K_per_cm3": 4e+19, "conduction_bottom_at": "zone-boundary point k = (0, 0.5, 0)", "distance_to_the_next_conduction_band_eV": 0.0, "hole_mass_mₑ": 1.4, "hole_masses_by_direction_mₑ": {"along c": 0.81, "along a": 1.5, "along b": 5.2}, "hole_density_of_states_mass_mₑ": 2.9, "effective_density_of_valence_states_at_300_K_per_cm3": 1.2e+20, "valence_top_at": "near k = (0.26, 0, 0)", "distance_to_the_next_valence_band_eV": 1.98}, "ground_state": {"method": "r²SCAN", "program": "dft", "energy_above_hull_meV_per_atom": 20, "magnetic_order": "none"}, "notes_on_the_results": {"notes": ["HSE06 puts the conduction bottom at zone-boundary point k = (0.5, 0, 0.5), so the electrons' masses may differ from these."]}, "run_times": {"this_property": ["r²SCAN single point with band energies, 6 runs (6 atoms, 144 k-points): from 3 s (bands at 2 k-points) to 5 s (bands at 320 k-points) on 4 vCPUs (AMD EPYC), summing to 25 s.", "BoltzTraP2, band interpolation and Boltzmann transport (6 atoms, 3 bands, 636 irreducible k-points): 8 s on 4 vCPUs (AMD EPYC).", "Together these used 2.2 vCPU-minutes."]}}